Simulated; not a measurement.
{"series": "On LaCl₃(10-10), one La atom takes one OiPr after another", "what_changes": "their number", "about": "These values are gathered from the members' own records, and the series may have further members that aren't given here. A pair of members is compared in the methods that have both. The methods disagree on it if two put it in opposite orders, each by more than any stated margin, and it's otherwise too close to tell if one is within that margin. Signs are counted likewise. A percentage is null where the mean size is within the margin. Agreement between methods doesn't show that they're right.", "quantities": [{"quantity": "the energy to take up the last ligand from its acid, in eV", "methods_and_checks": ["A model of a step in thermal atomic layer etching. Materials and reagents are varied systematically, so this pair needn't be a known or workable etch. Each value is the energy of its equation's right side less the left, so a large positive one is a very unfavourable step. What isn't in square brackets is a gas. Each gas is the one written molecule, though some would condense or form dimers, as those of Al and Ga do strongly. Plane-wave PAW DFT, with no zero-point terms. Learned potentials proposed the structures, r²SCAN+rVV10 converged them, and any other method is a single point on those. RPBE has no dispersion term, so can put a state that dispersion binds, as it does a large adsorbed molecule, far too high. This sort missed our check against the temperatures at which chlorosilanes and TiCl₄ begin to etch fluoride powders, which tests only an order. Over 17 cases, the energy of an atom's whole removal from one flat face in r²SCAN+rVV10 put 28 of 38 like pairs (74%) in the measured order, where the mark was 75% and chance gives 50%. Those cases rest on seven slabs, and no other ligand or sort of surface was tested. With two or more ligands on the atom, one search alone can miss a far lower form. "], "members": [{"member": "1", "note": "[surface] + iPrOH → [La with 1 OiPr] + HCl. OiPr is isopropoxide.", "r²SCAN+rVV10": 0.36, "HSE06-D3(BJ)": 0.43, "rev-vdW-DF2": 0.32, "RPBE": 0.79, "ωB97M-V": 0.34}, {"member": "2", "note": "[La with 1 OiPr] + iPrOH → [La with 2 OiPr] + HCl. OiPr is isopropoxide.", "r²SCAN+rVV10": 0.45, "HSE06-D3(BJ)": 0.52, "rev-vdW-DF2": 0.44, "RPBE": 1.32, "ωB97M-V": 0.34}, {"member": "3", "note": "[La with 2 OiPr] + iPrOH → [La with 3 OiPr] + HCl. OiPr is isopropoxide.", "r²SCAN+rVV10": 0.67, "HSE06-D3(BJ)": 0.73, "rev-vdW-DF2": 0.62, "RPBE": 1.13, "ωB97M-V": 0.64}], "agreement": {"margin": 0.03, "all methods but RPBE": {"on_each_member's_sign": {"agree": 3, "disagree": 0}, "on_each_pair's_order": {"agree": 2, "disagree": 0, "too_close_to_tell": 1}}, "all methods": {"on_each_member's_sign": {"agree": 3, "disagree": 0}, "on_each_pair's_order": {"agree": 1, "disagree": 1, "too_close_to_tell": 1}}, "HSE06-D3(BJ) against r²SCAN+rVV10": {"on_each_member's_sign": {"agree": 3, "disagree": 0}, "on_each_pair's_order": {"agree": 3, "disagree": 0}, "mean_difference": 0.0667, "mean_absolute_difference_as_percent_of_the_mean_size": 13.5, "mean_absolute_difference_in_changes_between_members_as_percent_of_their_mean_size": 3.2}, "rev-vdW-DF2 against r²SCAN+rVV10": {"on_each_member's_sign": {"agree": 3, "disagree": 0}, "on_each_pair's_order": {"agree": 3, "disagree": 0}, "mean_difference": -0.0333, "mean_absolute_difference_as_percent_of_the_mean_size": 6.8, "mean_absolute_difference_in_changes_between_members_as_percent_of_their_mean_size": 12.9}, "ωB97M-V against r²SCAN+rVV10": {"on_each_member's_sign": {"agree": 3, "disagree": 0}, "on_each_pair's_order": {"agree": 2, "disagree": 0, "too_close_to_tell": 1}, "mean_difference": -0.0533, "mean_absolute_difference_as_percent_of_the_mean_size": 10.8, "mean_absolute_difference_in_changes_between_members_as_percent_of_their_mean_size": 29.0}, "RPBE against r²SCAN+rVV10": {"on_each_member's_sign": {"agree": 3, "disagree": 0}, "on_each_pair's_order": {"agree": 2, "disagree": 1}, "mean_difference": 0.587, "mean_absolute_difference_as_percent_of_the_mean_size": 118.9, "mean_absolute_difference_in_changes_between_members_as_percent_of_their_mean_size": 141.9}}}, {"quantity": "the energy for the atom to leave with its ligands, in eV", "methods_and_checks": ["A model of a step in thermal atomic layer etching. Materials and reagents are varied systematically, so this pair needn't be a known or workable etch. Each value is the energy of its equation's right side less the left, so a large positive one is a very unfavourable step. What isn't in square brackets is a gas. Each gas is the one written molecule, though some would condense or form dimers, as those of Al and Ga do strongly. Plane-wave PAW DFT, with no zero-point terms. Learned potentials proposed the structures, r²SCAN+rVV10 converged them, and any other method is a single point on those. RPBE has no dispersion term, so can put a state that dispersion binds, as it does a large adsorbed molecule, far too high. This sort missed our check against the temperatures at which chlorosilanes and TiCl₄ begin to etch fluoride powders, which tests only an order. Over 17 cases, the energy of an atom's whole removal from one flat face in r²SCAN+rVV10 put 28 of 38 like pairs (74%) in the measured order, where the mark was 75% and chance gives 50%. Those cases rest on seven slabs, and no other ligand or sort of surface was tested. With two or more ligands on the atom, one search alone can miss a far lower form. "], "members": [{"member": "1", "note": "[La with 1 OiPr] → [vacancy] + LaCl₂(OiPr).", "r²SCAN+rVV10": 4.99, "HSE06-D3(BJ)": 5.1, "rev-vdW-DF2": 4.51, "RPBE": 1.84, "ωB97M-V": 5.5}, {"member": "2", "note": "[La with 2 OiPr] → [vacancy] + LaCl(OiPr)₂.", "r²SCAN+rVV10": 5.14, "HSE06-D3(BJ)": 5.18, "rev-vdW-DF2": 4.57, "RPBE": 1.15, "ωB97M-V": 5.76}, {"member": "3", "note": "[La with 3 OiPr] → [vacancy] + La(OiPr)₃.", "r²SCAN+rVV10": 5.23, "HSE06-D3(BJ)": 5.23, "rev-vdW-DF2": 4.61, "RPBE": 0.79, "ωB97M-V": 5.89}], "agreement": {"margin": 0.03, "all methods but RPBE": {"on_each_member's_sign": {"agree": 3, "disagree": 0}, "on_each_pair's_order": {"agree": 3, "disagree": 0}}, "all methods": {"on_each_member's_sign": {"agree": 3, "disagree": 0}, "on_each_pair's_order": {"agree": 0, "disagree": 3}}, "HSE06-D3(BJ) against r²SCAN+rVV10": {"on_each_member's_sign": {"agree": 3, "disagree": 0}, "on_each_pair's_order": {"agree": 3, "disagree": 0}, "mean_difference": 0.05, "mean_absolute_difference_as_percent_of_the_mean_size": 1.0, "mean_absolute_difference_in_changes_between_members_as_percent_of_their_mean_size": 45.8}, "rev-vdW-DF2 against r²SCAN+rVV10": {"on_each_member's_sign": {"agree": 3, "disagree": 0}, "on_each_pair's_order": {"agree": 3, "disagree": 0}, "mean_difference": -0.557, "mean_absolute_difference_as_percent_of_the_mean_size": 10.9, "mean_absolute_difference_in_changes_between_members_as_percent_of_their_mean_size": 58.3}, "ωB97M-V against r²SCAN+rVV10": {"on_each_member's_sign": {"agree": 3, "disagree": 0}, "on_each_pair's_order": {"agree": 3, "disagree": 0}, "mean_difference": 0.597, "mean_absolute_difference_as_percent_of_the_mean_size": 11.7, "mean_absolute_difference_in_changes_between_members_as_percent_of_their_mean_size": 62.5}, "RPBE against r²SCAN+rVV10": {"on_each_member's_sign": {"agree": 3, "disagree": 0}, "on_each_pair's_order": {"agree": 0, "disagree": 3}, "mean_difference": -3.86, "mean_absolute_difference_as_percent_of_the_mean_size": 75.4, "mean_absolute_difference_in_changes_between_members_as_percent_of_their_mean_size": 537.5}}}, {"quantity": "the energy of the whole removal from this site, in eV", "methods_and_checks": ["A model of a step in thermal atomic layer etching. Materials and reagents are varied systematically, so this pair needn't be a known or workable etch. Each value is the energy of its equation's right side less the left, so a large positive one is a very unfavourable step. What isn't in square brackets is a gas. Each gas is the one written molecule, though some would condense or form dimers, as those of Al and Ga do strongly. Plane-wave PAW DFT, with no zero-point terms. Learned potentials proposed the structures, r²SCAN+rVV10 converged them, and any other method is a single point on those. RPBE has no dispersion term, so can put a state that dispersion binds, as it does a large adsorbed molecule, far too high. This sort missed our check against the temperatures at which chlorosilanes and TiCl₄ begin to etch fluoride powders, which tests only an order. Over 17 cases, the energy of an atom's whole removal from one flat face in r²SCAN+rVV10 put 28 of 38 like pairs (74%) in the measured order, where the mark was 75% and chance gives 50%. Those cases rest on seven slabs, and no other ligand or sort of surface was tested. With two or more ligands on the atom, one search alone can miss a far lower form. "], "members": [{"member": "1", "note": "[surface] + iPrOH → [vacancy] + LaCl₂(OiPr) + HCl.", "r²SCAN+rVV10": 5.35, "HSE06-D3(BJ)": 5.52, "rev-vdW-DF2": 4.83, "RPBE": 2.62, "ωB97M-V": 5.84}, {"member": "2", "note": "[surface] + 2 iPrOH → [vacancy] + LaCl(OiPr)₂ + 2 HCl.", "r²SCAN+rVV10": 5.95, "HSE06-D3(BJ)": 6.13, "rev-vdW-DF2": 5.33, "RPBE": 3.25, "ωB97M-V": 6.44}, {"member": "3", "note": "[surface] + 3 iPrOH → [vacancy] + La(OiPr)₃ + 3 HCl.", "r²SCAN+rVV10": 6.72, "HSE06-D3(BJ)": 6.91, "rev-vdW-DF2": 5.99, "RPBE": 4.03, "ωB97M-V": 7.21}], "agreement": {"margin": 0.03, "all methods but RPBE": {"on_each_member's_sign": {"agree": 3, "disagree": 0}, "on_each_pair's_order": {"agree": 3, "disagree": 0}}, "all methods": {"on_each_member's_sign": {"agree": 3, "disagree": 0}, "on_each_pair's_order": {"agree": 3, "disagree": 0}}, "HSE06-D3(BJ) against r²SCAN+rVV10": {"on_each_member's_sign": {"agree": 3, "disagree": 0}, "on_each_pair's_order": {"agree": 3, "disagree": 0}, "mean_difference": 0.18, "mean_absolute_difference_as_percent_of_the_mean_size": 3.0, "mean_absolute_difference_in_changes_between_members_as_percent_of_their_mean_size": 1.5}, "rev-vdW-DF2 against r²SCAN+rVV10": {"on_each_member's_sign": {"agree": 3, "disagree": 0}, "on_each_pair's_order": {"agree": 3, "disagree": 0}, "mean_difference": -0.623, "mean_absolute_difference_as_percent_of_the_mean_size": 10.4, "mean_absolute_difference_in_changes_between_members_as_percent_of_their_mean_size": 15.3}, "ωB97M-V against r²SCAN+rVV10": {"on_each_member's_sign": {"agree": 3, "disagree": 0}, "on_each_pair's_order": {"agree": 3, "disagree": 0}, "mean_difference": 0.49, "mean_absolute_difference_as_percent_of_the_mean_size": 8.2, "mean_absolute_difference_in_changes_between_members_as_percent_of_their_mean_size": 0.0}, "RPBE against r²SCAN+rVV10": {"on_each_member's_sign": {"agree": 3, "disagree": 0}, "on_each_pair's_order": {"agree": 3, "disagree": 0}, "mean_difference": -2.71, "mean_absolute_difference_as_percent_of_the_mean_size": 45.1, "mean_absolute_difference_in_changes_between_members_as_percent_of_their_mean_size": 2.9}}}, {"quantity": "the energy of the whole removal from the bulk crystal, in eV", "methods_and_checks": ["A model of a step in thermal atomic layer etching. Materials and reagents are varied systematically, so this pair needn't be a known or workable etch. Each value is the energy of its equation's right side less the left, so a large positive one is a very unfavourable step. What isn't in square brackets is a gas. Each gas is the one written molecule, though some would condense or form dimers, as those of Al and Ga do strongly. Plane-wave PAW DFT, with no zero-point terms. Learned potentials proposed the structures, r²SCAN+rVV10 converged them, and any other method is a single point on those. RPBE has no dispersion term, so can put a state that dispersion binds, as it does a large adsorbed molecule, far too high. This sort missed our check against the temperatures at which chlorosilanes and TiCl₄ begin to etch fluoride powders, which tests only an order. Over 17 cases, the energy of an atom's whole removal from one flat face in r²SCAN+rVV10 put 28 of 38 like pairs (74%) in the measured order, where the mark was 75% and chance gives 50%. Those cases rest on seven slabs, and no other ligand or sort of surface was tested. With two or more ligands on the atom, one search alone can miss a far lower form. "], "members": [{"member": "1", "note": "[La's share of the crystal] + iPrOH → LaCl₂(OiPr) + HCl.", "r²SCAN+rVV10": 3.91, "HSE06-D3(BJ)": 4.07, "rev-vdW-DF2": 3.51, "RPBE": 1.91, "ωB97M-V": 4.19}, {"member": "2", "note": "[La's share of the crystal] + 2 iPrOH → LaCl(OiPr)₂ + 2 HCl.", "r²SCAN+rVV10": 4.51, "HSE06-D3(BJ)": 4.69, "rev-vdW-DF2": 4.01, "RPBE": 2.54, "ωB97M-V": 4.79}, {"member": "3", "note": "[La's share of the crystal] + 3 iPrOH → La(OiPr)₃ + 3 HCl.", "r²SCAN+rVV10": 5.28, "HSE06-D3(BJ)": 5.47, "rev-vdW-DF2": 4.67, "RPBE": 3.31, "ωB97M-V": 5.57}], "agreement": {"margin": 0.03, "all methods but RPBE": {"on_each_member's_sign": {"agree": 3, "disagree": 0}, "on_each_pair's_order": {"agree": 3, "disagree": 0}}, "all methods": {"on_each_member's_sign": {"agree": 3, "disagree": 0}, "on_each_pair's_order": {"agree": 3, "disagree": 0}}, "HSE06-D3(BJ) against r²SCAN+rVV10": {"on_each_member's_sign": {"agree": 3, "disagree": 0}, "on_each_pair's_order": {"agree": 3, "disagree": 0}, "mean_difference": 0.177, "mean_absolute_difference_as_percent_of_the_mean_size": 3.9, "mean_absolute_difference_in_changes_between_members_as_percent_of_their_mean_size": 2.2}, "rev-vdW-DF2 against r²SCAN+rVV10": {"on_each_member's_sign": {"agree": 3, "disagree": 0}, "on_each_pair's_order": {"agree": 3, "disagree": 0}, "mean_difference": -0.503, "mean_absolute_difference_as_percent_of_the_mean_size": 11.0, "mean_absolute_difference_in_changes_between_members_as_percent_of_their_mean_size": 15.3}, "ωB97M-V against r²SCAN+rVV10": {"on_each_member's_sign": {"agree": 3, "disagree": 0}, "on_each_pair's_order": {"agree": 3, "disagree": 0}, "mean_difference": 0.283, "mean_absolute_difference_as_percent_of_the_mean_size": 6.2, "mean_absolute_difference_in_changes_between_members_as_percent_of_their_mean_size": 0.7}, "RPBE against r²SCAN+rVV10": {"on_each_member's_sign": {"agree": 3, "disagree": 0}, "on_each_pair's_order": {"agree": 3, "disagree": 0}, "mean_difference": -1.98, "mean_absolute_difference_as_percent_of_the_mean_size": 43.4, "mean_absolute_difference_in_changes_between_members_as_percent_of_their_mean_size": 2.2}}}]}